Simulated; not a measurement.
{"formula": "ZrNCl", "space_group": "R-3m", "property": "one free layer's structure and bands, and the energy to peel it off the crystal", "method": {"name": "r²SCAN+rVV10, with HSE06 for the gap that is marked so", "program": "dft", "known_error": "In our tests its exfoliation energies lay within the wide scatter of measurements for three crystals and 35% under the one measurement for a fourth, the gaps of 11 monolayers were on average a fifth narrower than tunnelling spectra give on a substrate (which itself narrows them), and the ionisation energies of three dichalcogenides were within 0.15 eV of the usual values on a substrate, so that with the narrow gaps their affinities came out 0.4 to 0.6 eV too large, while wide-gap BN's ionisation energy was 1.5 eV too small. Those tests were all without HSE06."}, "notes": ["The layer's values leave out spin–orbit coupling.", "The shortest contact between the crystal's layers is Cl–Cl.", "The layer was relaxed with about 14 Å of vacuum between its images, keeping its symmetry, and wasn't tested for distortions or unstable vibrations. Its cell is converged to about 0.3% by its stress, with any steps made between relaxations in fixed cells.", "The space group and the ground state are the bulk crystal's, as are the sizes of the errors in the later notes, though their warnings about the method hold for the layer too.", "The remaining notes are on the crystal's structure and ground state.", "The gap in r²SCAN+rVV10 is typically 20 to 30% too narrow, by our tests."], "caution": "Some of these results are doubtful; see the notes after them.", "values": {"exfoliation_energy_meV_per_Å2": 15.4, "exfoliation_energy_meV_per_atom": 29, "layer_band_gap_eV": 2.19, "layer_gap_is_direct": false, "layer_least_direct_gap_eV": 2.44, "layer_valence_top_at": "Γ", "layer_conduction_bottom_at": "K", "layer_band_gap_hse06_eV": 2.88, "layer_ionisation_energy_eV": 6.95, "layer_electron_affinity_eV": 4.76, "layer_magnetic_order": "none", "layer_thickness_between_outermost_nuclei_Å": 6.23, "layer_strain_when_freed_percent": 0.0, "layer_spacing_in_the_crystal_Å": 9.22, "shortest_contact_between_layers_Å": 3.65}, "structure": {"free_layer": {"layer_group_in_its_standard_setting": "p-3m1", "cell": {"a": 3.605, "b": 3.605, "gamma": 120.0}, "columns": ["element", "x", "y", "height_Å"], "atoms": [["Zr", 0.6667, 0.3333, -1.311], ["Zr", 0.3333, 0.6667, 1.311], ["N", 0.3333, 0.6667, -0.856], ["N", 0.6667, 0.3333, 0.856], ["Cl", 0.0, 0.0, -3.115], ["Cl", 0.0, 0.0, 3.115]], "relaxed_in": "r²SCAN+rVV10"}, "bulk_crystal": {"cell": {"a": 3.605, "c": 27.67}, "sites": [["Zr", "6c", 0, 0, 0.1193], ["N", "6c", 0, 0, 0.1976], ["Cl", "6c", 0, 0, 0.3876]], "relaxed_in": "r²SCAN+rVV10", "starting_structure": "a measured one from the Crystallography Open Database"}}, "ground_state": {"method": "r²SCAN+rVV10", "program": "dft", "energy_above_hull_meV_per_atom": 0, "magnetic_order": "none"}, "notes_on_the_results": {"notes": ["Where the edges lie is less sure than the gap, since other valleys may come close.", "In HSE06, by the DFT code, at the same positions and without spin–orbit coupling, the layer's gap is 2.88 eV, indirect by 0.30 eV. The crystal's gap in HSE06 is 2.73 eV.", "The remaining notes are on the crystal's structure and ground state.", "Learned potentials relaxed some other structures of this formula and put them higher, and DFT didn't calculate them, so one may still be lower."]}, "run_times": {"this_property": ["r²SCAN+rVV10 single point, 6 runs (6 atoms): from 3 s (49 k-points, cell with vacuum) to 10 s (147 k-points) on 4 vCPUs (AMD EPYC), summing to 35 s.", "r²SCAN+rVV10 relaxation in a fixed cell, 2 runs (6 atoms, 49 k-points, cell with vacuum): 5 s (3 steps) and 7 s (5 steps) on 4 vCPUs (AMD EPYC).", "r²SCAN+rVV10 single point with band energies, 2 runs (6 atoms, 49 k-points, cell with vacuum): 4 s (bands at 12 k-points) and 8 s (bands at 39 k-points) on 4 vCPUs (AMD EPYC).", "HSE06 single point with band energies, 2 runs (6 atoms): 10 s (100 k-points, bands at 1 k-point) and 18 s (98 k-points, bands at 2 k-points, cell with vacuum) on 16 vCPUs (AMD EPYC).", "Together these used 11 vCPU-minutes."]}}